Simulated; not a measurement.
{"formula": "Rb2CuAsCl6", "space_group": "Fm-3m", "property": "spin–orbit splittings at the band edges", "method": {"name": "r²SCAN with spin–orbit coupling", "program": "dft", "known_error": "In our tests on 11 semiconductors with no atom heavier than tellurium, r²SCAN's split-off energies were typically 5% under the measured ones (in Carrier and Wei, arXiv:cond-mat/0403409), while its gaps are usually too narrow, and its spin splittings have had only one test against measurement (Sakano et al., arXiv:1205.3005)."}, "notes": ["The bands, and so the gap, were made self-consistent with spin–orbit coupling, with no atom moved.", "The crystal has an inversion, which with time reversal keeps every level twofold, so no band's spins are split.", "The remaining notes are on the crystal's structure and ground state.", "r²SCAN binds monovalent Cu in halides too weakly against divalent Cu and the metal, by 0.3 to 0.5 eV for each Cu atom in our tests against measurement. So it makes the real CuCl, CuBr and CuI unstable, and halides with less Cu too stable.", "r²SCAN+rVV10 puts Cu's and Ag's filled d levels too high, so such a compound's gap is typically 1 to 2 eV too narrow, and can close."], "values": {"r²SCAN_gap_without_the_coupling_eV": 0.64, "r²SCAN_gap_with_the_coupling_eV": 0.63, "valence_top_at": "X", "conduction_bottom_at": "L", "valence_spin_splitting_meV": 0, "valence_spin_splitting_coefficient_α_eV_Å": 0, "conduction_spin_splitting_meV": 0, "conduction_spin_splitting_coefficient_α_eV_Å": 0}, "structure": {"cell": {"a": 9.939}, "sites": [["Rb", "8c", 0.25, 0.25, 0.25], ["As", "4a", 0, 0, 0], ["Cu", "4b", 0.5, 0.5, 0.5], ["Cl", "24e", 0.2525, 0, 0]], "relaxed_in": "r²SCAN+rVV10", "starting_structure": "a guess, made by putting other elements into a known structure and scaling its cell"}, "ground_state": {"method": "r²SCAN+rVV10", "program": "dft", "energy_above_hull_meV_per_atom": 18, "magnetic_order": "none"}, "notes_on_the_results": {"notes": ["Without the coupling, neither edge is a threefold level that lies clear of the other bands, so no split-off energy is given."]}, "run_times": {"this_property": ["r²SCAN single point, 2 runs (10 atoms): 7 s (6×6×6 k-mesh) and 9 s (4×4×4 k-mesh) on 4 vCPUs (Intel Xeon).", "r²SCAN single point with band energies, 3 runs (10 atoms, 5×5×5 k-mesh): from 8 s (bands at 14 k-points) to 14 s (bands at 15 k-points) on 4 vCPUs (Intel Xeon), summing to 32 s.", "r²SCAN+SOC single point with band energies (10 atoms, 4×4×4 k-mesh, with a search for the band edges over many further k-points): 14 s on 16 vCPUs (Intel Xeon).", "Together these used 6.9 vCPU-minutes."]}}